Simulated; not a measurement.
{"material": "amorphous In₆₄Zn₂₃W₁₃ oxide", "nominal_atomic_percent": {"In": 24.81, "O": 61.24, "W": 5.04, "Zn": 8.91}, "how_its_cells_were_made": "The learned potential PET-MAD-S 1.6 cooled 6 melts of about 100 atoms (starting temperature 2900 to 3600 K) at 65 to 78 K/ps, with its pressure corrected to DFT's, to 45% of their starting temperature, and then to 300 K in a few ps. VASP, in r²SCAN+rVV10 without spin, then relaxed each glass's atoms and volume at 0 K. Springs kept the hot anions from pairing. So fast a quench leaves more disorder than a real glass has, and the composition may really crystallise or unmix.", "cell": "Number 2 of 6. One cell's values scatter about the glass's.", "atoms_in_the_cell": {"In": 26, "O": 63, "W": 5, "Zn": 9}, "structure": {"method": "A learned potential's quench, last relaxed in r²SCAN+rVV10 by our DFT code.", "cubic_cell_side_angstrom": 11.001, "positions_angstrom": {"In": [[4.54, 1.66, 1.2], [3.06, 0.46, 6.23], [3.21, 3.32, 3.48], [9.66, 2.82, 0.67], [4.44, 9.68, 3.64], [0.04, 4.64, 2.97], [9.5, 4.89, 8.69], [10.0, 8.32, 3.29], [7.07, 3.46, 2.45], [4.83, 5.11, 10.8], [2.22, 5.73, 8.02], [8.16, 4.94, 5.58], [7.75, 7.65, 7.49], [4.74, 6.63, 5.33], [7.45, 7.91, 10.66], [3.86, 2.41, 9.06], [6.96, 2.62, 10.14], [9.4, 10.94, 9.77], [7.37, 10.83, 1.74], [10.95, 7.66, 9.37], [10.96, 6.58, 5.67], [2.23, 8.47, 6.17], [5.95, 1.85, 4.84], [2.11, 10.29, 9.54], [1.77, 5.22, 0.06], [5.81, 10.78, 8.84]], "O": [[1.41, 7.08, 1.06], [7.41, 0.92, 6.13], [8.12, 9.91, 0.02], [0.46, 3.87, 0.95], [6.65, 5.6, 2.44], [7.07, 3.58, 4.56], [6.5, 6.19, 6.53], [2.98, 3.83, 7.89], [8.63, 7.44, 1.63], [7.99, 3.86, 7.49], [4.5, 0.87, 7.7], [3.23, 6.26, 9.83], [6.17, 8.17, 1.29], [2.11, 10.76, 0.71], [0.39, 5.65, 9.49], [0.3, 9.62, 2.39], [3.27, 8.69, 2.2], [3.84, 9.6, 5.62], [3.74, 7.1, 7.15], [9.24, 3.55, 2.6], [9.28, 6.28, 6.96], [9.68, 10.91, 4.88], [5.86, 3.58, 0.74], [1.72, 10.21, 7.35], [5.17, 2.49, 2.98], [0.0, 1.27, 2.4], [9.82, 2.4, 5.61], [2.38, 10.93, 3.79], [2.07, 1.38, 9.47], [0.11, 8.68, 5.32], [10.64, 1.49, 10.44], [8.31, 6.84, 4.19], [6.1, 6.42, 9.7], [4.28, 4.72, 4.76], [8.9, 7.26, 9.32], [5.23, 10.7, 1.81], [8.05, 9.37, 3.3], [10.16, 4.74, 4.97], [0.31, 6.71, 3.43], [7.8, 1.76, 0.93], [3.9, 2.1, 5.26], [0.98, 7.39, 7.53], [10.05, 0.49, 7.81], [7.62, 0.99, 8.95], [6.02, 10.68, 4.55], [6.49, 8.83, 8.7], [5.17, 1.19, 10.31], [5.7, 7.85, 3.9], [4.01, 6.27, 1.59], [1.33, 4.98, 6.17], [2.83, 7.25, 4.33], [8.05, 9.16, 6.12], [1.4, 1.85, 6.47], [3.16, 3.6, 10.85], [10.84, 3.49, 7.79], [5.51, 3.74, 9.07], [4.01, 9.37, 9.81], [1.15, 3.14, 4.22], [2.6, 1.88, 1.97], [8.6, 3.99, 10.3], [0.14, 9.58, 9.84], [2.18, 5.02, 2.68], [7.83, 1.02, 3.47]], "W": [[7.89, 10.53, 4.97], [0.39, 3.27, 5.94], [1.35, 0.06, 2.32], [7.15, 7.24, 2.79], [2.58, 6.91, 2.46]], "Zn": [[3.72, 3.8, 6.25], [10.82, 10.33, 6.46], [4.61, 7.64, 8.92], [4.48, 9.17, 0.7], [8.59, 1.91, 7.33], [1.59, 2.25, 0.26], [6.37, 5.01, 8.06], [0.41, 1.76, 8.54], [9.58, 1.82, 3.73]]}}, "density": {"method": "The volume that VASP's r²SCAN+rVV10 gave after the learned potential's quench.", "known_error": "It was 4% from the measured density (root mean square) in 45 oxide glasses and dense films.", "g_per_cm3": 6.86}, "thermal_conductivity": {"method": "Calculated by the harmonic theory of Allen and Feldman, in r²SCAN+rVV10 without spin, by our plane-wave PAW DFT code. That relaxed the cell's atoms again at its volume, to 0.003 eV/Å, and found its force constants by perturbation theory, at 500 eV and Γ. They were interpolated to 4×4×4 wavevectors, with the long-ranged forces of the Born charges. A mode's diffusivity sums its couplings to the others by the heat flux, and we gave that sum's delta function a Gaussian's standard deviation of 0.93 meV, which is four spacings of the lower half of the modes. The modes have Bose–Einstein statistics, and the structure is frozen at every temperature. Anharmonicity, the long free paths of sound waves, any electrons' heat and a film's interfaces are left out.", "known_error": "It usually reads low, and it failed its check on films. For about 55 bulk oxide glasses at room temperature, it gave a median 0.8 of the measured value, and 0.65 to 1.1 for eight in ten. About a quarter of those were measured as diffusivities, which we multiplied by our own heat capacities. For 19 oxide and nitride films the median was 0.8 too, but that range was 0.5 to 1.6, and it predicted the changes between one laboratory's films no better than assuming none. In–Zn and In–Ga–Zn oxides read 0.45 to 0.75, and no oxide of Hf or Zr could be checked. Other temperatures are nearly unchecked, and the cold values can be much lower still, as Si₃N₄'s was at 100 K.", "at_300_k_w_per_m_k": 0.758, "along_x_y_and_z_at_300_k_w_per_m_k": [0.746, 0.791, 0.738], "by_temperature_w_per_m_k": {"100 K": 0.424, "150 K": 0.56, "200 K": 0.653, "250 K": 0.715, "300 K": 0.758, "400 K": 0.81, "500 K": 0.838, "600 K": 0.855}}, "dielectric_response": {"method": "Perturbation theory in r²SCAN+rVV10 by our DFT code, on a shifted 2×2×2 mesh, with the ions' part from the harmonic modes at Γ. One soft mode can dominate that part in a cell.", "known_error": "These weren't themselves checked against measurements. In 356 oxide cells both constants were a median 2% above those of a method in VASP, whose static constant erred by about 25% against measured oxides. That one was 1.6 to 1.8 times too high for five of nine films with much La or Zr, and only 0.4 to 0.6 of the four highest measured constants, those of Nb₂O₅, SrTa₂O₆, LaLuO₃ and a bismuth borate.", "electronic_dielectric_constant": 4.48, "static_dielectric_constant": 16.1, "mean_born_charges_e": {"In": 3.36, "O": -2.18, "W": 6.07, "Zn": 2.2}}, "run_times": ["r²SCAN+rVV10 relaxation, perturbation theory with a field and Allen–Feldman sums in our DFT code (103 atoms): 640 s on 16 vCPUs (AMD EPYC)."]}